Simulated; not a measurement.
{"material": "amorphous Ge₂₆Se₄₀S₃₄", "family": "selector and phase-change alloys", "design": {"base": "Ge", "second": "S", "second_percent": 34, "third": "Se", "third_percent": 40, "fourth": null, "fourth_percent": 0}, "nominal_atomic_percent": {"Ge": 26.0, "S": 34.0, "Se": 40.0}, "method": "One cell of this glass, which learned potentials quenched from the melt and DFT then relaxed. One cell's values scatter about the glass's. The melts were cooled under a load, which was chosen to bring six trial glasses near their measured densities. So fast a quench leaves more disorder than a real glass has, and the composition may really crystallise or unmix. VASP then calculated the cells in r²SCAN+rVV10 at one k-point, without spin. A cell counts as relaxed if no force is over 0.15 eV/Å. A learned potential proposes how the ions follow a strain or a field, and directions in which it slides are pinned. That can leave one cell's modulus a fifth too high. The moduli are Voigt's averages, an upper bound. Neighbours are counted within 0.4 Å of the sum of their covalent radii but not across four-membered rings, and their means are over the atoms. The mean bond length averages each kind of bond's median. The formation energy is from the elements' crystals and molecules, whose runs had their own cutoff and k-meshes, with no correction. The electrons' responses are plain r²SCAN's. The spectrum is of independent electrons on a finer mesh, with the empty bands raised by HSE06's shift. Tauc's line is fitted where α is 100,000 to 400,000 per cm. The index is at 1550 nm, from that spectrum alone. The index leaves out the defects' absorption, below the Tauc gap or under 0.25 eV in r²SCAN. A nearly gapless cell's index can be a fifth from the others'.", "check_against_measurements": {"summary": "Against measurements on chalcogenide films and glasses, this method's mean error, and its root-mean-square error in a change, were: density 3% low and 4% (32 cases, and 1 with no value); Young's modulus 14% low and 20% (32 cases); index 7% high and 11% (18 cases); dielectric constant κ 4% high and 24% (8 cases, and 2 with no value); Tauc gap 22% low and 29% (27 cases). Over amorphous materials of all sorts, they were 1% high and 2% for 50 bond lengths, and 1% high and 13% for 53 coordination numbers. Between like materials the Tauc gap did no better than predicting no change. There were too few cases to judge dielectric constant κ. No formation energy or thermal conductivity was compared.", "properties": {"density": {"bar": "met", "least_change_taken_as_resolved": "10%"}, "Young's modulus": {"bar": "missed, with an error in a change of 20%, against a bar of 13% and 44% for predicting no change", "least_change_taken_as_resolved": "22%"}, "refractive index": {"bar": "missed, with an error in a change of 11%, against a bar of 3.5% and 22% for predicting no change", "least_change_taken_as_resolved": "13%"}, "mean bond length": {"bar": "missed, with an error in a change of 2.7% among films, against a bar of 2% and 22% for predicting no change", "least_change_taken_as_resolved": "4%"}, "mean coordination number": {"bar": "missed, with an error in a change of 13% (15% among films), against a bar of 10% and 69% for predicting no change", "least_change_taken_as_resolved": "17%"}}, "failed": {"Tauc gap, between like materials": "an error in a change of 29%, against a bar of 9% and 24% for predicting no change"}}, "atoms_in_the_cell": {"Ge": 26, "S": 34, "Se": 40}, "density_g_per_cm3": 3.42, "youngs_modulus_gpa": 12.055, "mean_coordination": 2.54, "mean_bond_length_angstrom": 2.298, "formation_energy_ev_per_atom": -0.172, "bulk_modulus_gpa": 10.052, "shear_modulus_gpa": 4.636, "failures": [], "structure_from_the_learned_potential": {"cubic_cell_side_angstrom": 14.284, "positions_angstrom": {"Ge": [[4.527, 5.618, 7.336], [12.16, 13.515, 7.498], [3.183, 0.398, 8.893], [3.031, 13.57, 5.483], [13.468, 2.302, 6.135], [3.425, 6.812, 1.118], [2.424, 7.186, 9.682], [0.078, 7.158, 1.555], [10.751, 3.096, 12.626], [4.819, 4.415, 2.693], [6.417, 13.888, 4.3], [8.398, 13.949, 2.241], [11.933, 2.513, 9.339], [8.003, 8.53, 7.672], [12.013, 4.803, 0.828], [12.483, 7.928, 6.525], [0.456, 13.356, 3.154], [4.306, 13.029, 11.452], [8.533, 2.526, 10.238], [8.41, 9.43, 11.015], [6.397, 3.053, 5.375], [5.717, 1.811, 10.729], [5.183, 8.734, 10.146], [11.226, 0.501, 4.433], [13.164, 5.333, 4.19], [10.908, 10.154, 8.765]], "S": [[0.253, 7.032, 3.78], [2.155, 0.386, 3.759], [2.736, 13.414, 0.559], [4.428, 2.968, 4.342], [11.305, 2.336, 5.736], [7.233, 0.994, 9.292], [11.486, 0.301, 9.339], [9.553, 1.4, 11.886], [6.279, 0.461, 2.221], [6.735, 10.836, 10.341], [7.899, 3.951, 4.017], [3.283, 1.068, 6.797], [11.489, 2.701, 0.393], [3.044, 5.709, 2.987], [4.37, 6.044, 9.537], [3.681, 2.296, 9.958], [8.217, 11.824, 13.766], [12.534, 8.448, 1.224], [7.081, 1.003, 5.923], [11.458, 8.002, 8.521], [12.763, 0.079, 2.848], [6.223, 4.156, 7.351], [7.923, 8.635, 13.059], [4.693, 13.082, 9.25], [8.05, 12.402, 3.807], [13.376, 10.302, 1.008], [11.349, 5.293, 2.899], [4.91, 12.469, 5.08], [1.827, 8.301, 0.776], [0.741, 13.25, 0.885], [10.402, 10.401, 10.938], [11.077, 6.212, 13.626], [5.402, 7.834, 1.339], [12.19, 5.744, 6.157]], "Se": [[9.651, 1.472, 3.008], [9.363, 5.019, 12.894], [14.122, 0.034, 6.406], [8.933, 10.701, 7.564], [3.506, 11.314, 0.213], [0.248, 3.366, 4.293], [1.301, 6.474, 11.622], [9.496, 8.49, 4.38], [2.432, 4.82, 6.517], [6.811, 3.853, 11.232], [12.882, 11.387, 8.351], [0.064, 5.014, 0.583], [0.424, 10.159, 11.842], [12.765, 3.246, 11.421], [8.196, 7.425, 9.773], [1.158, 13.694, 9.573], [9.95, 3.74, 8.796], [5.383, 11.222, 1.65], [2.802, 9.458, 9.499], [4.701, 7.645, 6.068], [3.964, 5.277, 13.639], [10.528, 13.037, 5.838], [8.774, 7.026, 6.008], [9.159, 9.841, 0.115], [13.892, 8.035, 11.147], [1.737, 11.672, 6.177], [9.572, 13.31, 0.297], [5.591, 0.379, 12.609], [0.535, 8.461, 6.899], [1.956, 13.457, 11.798], [0.85, 11.162, 4.046], [5.234, 10.973, 12.239], [4.982, 9.336, 2.925], [13.886, 3.252, 8.242], [1.016, 6.32, 7.8], [11.629, 9.467, 4.972], [5.664, 9.205, 7.528], [12.963, 10.898, 13.206], [6.782, 5.674, 3.161], [4.598, 3.34, 0.588]]}}, "structure_relaxed_by_dft": {"cubic_cell_side_angstrom": 14.39, "positions_angstrom": {"Ge": [[4.717, 5.431, 7.278], [12.218, 13.74, 7.642], [3.278, 0.407, 8.93], [3.007, 13.649, 5.525], [13.506, 2.458, 6.282], [3.43, 6.811, 1.329], [2.303, 7.046, 9.227], [0.082, 7.232, 1.604], [10.823, 3.151, 12.802], [4.863, 4.377, 2.8], [6.471, 13.935, 4.314], [8.523, 14.004, 2.313], [11.994, 2.657, 9.473], [8.043, 8.551, 7.744], [12.133, 4.85, 0.9], [12.602, 8.164, 6.582], [0.427, 13.502, 3.237], [4.431, 13.049, 11.447], [8.592, 2.55, 10.408], [8.443, 9.472, 11.076], [6.58, 2.96, 5.378], [5.775, 1.772, 10.874], [5.025, 8.52, 10.041], [11.303, 0.572, 4.563], [13.257, 5.474, 4.313], [10.927, 10.279, 8.849]], "S": [[0.255, 7.152, 3.832], [2.108, 0.432, 3.84], [2.627, 13.565, 0.599], [4.643, 2.746, 4.294], [11.338, 2.428, 5.838], [7.332, 0.971, 9.469], [11.623, 0.427, 9.513], [9.623, 1.441, 12.07], [6.418, 0.425, 2.241], [6.844, 10.93, 10.31], [8.018, 3.895, 3.944], [3.307, 1.063, 6.822], [11.623, 2.735, 0.453], [3.064, 5.646, 3.181], [4.447, 6.139, 9.452], [3.768, 2.281, 10.04], [8.046, 12.149, 13.845], [12.677, 8.555, 1.218], [7.14, 0.885, 5.989], [11.482, 8.155, 8.558], [12.839, 0.161, 2.971], [6.563, 4.151, 7.31], [7.894, 8.789, 13.144], [4.845, 13.239, 9.257], [8.13, 12.449, 3.87], [13.591, 10.361, 0.92], [11.467, 5.385, 2.96], [4.88, 12.544, 4.997], [1.884, 8.344, 0.891], [0.649, 13.378, 0.958], [10.444, 10.443, 11.046], [11.169, 6.239, 13.784], [5.389, 7.885, 1.583], [12.212, 5.972, 6.209]], "Se": [[9.711, 1.468, 3.107], [9.424, 5.051, 13.121], [14.209, 0.185, 6.602], [8.897, 10.768, 7.671], [3.431, 11.527, 0.113], [0.215, 3.491, 4.452], [1.291, 6.325, 11.281], [9.514, 8.478, 4.427], [2.766, 4.303, 6.873], [6.838, 3.832, 11.402], [12.878, 11.588, 8.467], [0.072, 5.09, 0.605], [0.603, 10.017, 11.839], [12.805, 3.395, 11.56], [8.267, 7.447, 9.854], [1.269, 13.747, 9.593], [9.958, 3.808, 8.962], [5.326, 11.281, 1.476], [2.747, 9.348, 9.434], [4.958, 7.479, 5.983], [3.897, 5.343, 13.888], [10.596, 13.228, 5.982], [8.862, 7.042, 6.105], [9.008, 10.167, 0.032], [14.016, 7.945, 11.124], [1.649, 11.808, 6.26], [9.61, 13.411, 0.308], [5.591, 0.301, 12.731], [0.367, 8.915, 6.929], [2.082, 13.45, 11.804], [0.742, 11.321, 4.129], [5.396, 10.951, 12.077], [4.885, 9.548, 2.963], [13.831, 3.582, 8.324], [1.479, 6.508, 7.06], [11.529, 9.61, 5.04], [5.664, 9.098, 7.509], [13.269, 10.853, 13.168], [6.797, 5.653, 3.368], [4.64, 3.399, 0.653]]}}, "run_times": ["melt and quench on a learned NEP in LAMMPS, and an anneal on PET-MAD-S 1.6, 6 runs (100 atoms): 1,068 to 1,799 s each on 4 vCPUs (AMD EPYC).", "r²SCAN+rVV10 relaxation in VASP, 6 runs (100 atoms): 329 to 5,560 s each on 16 vCPUs (AMD EPYC, Intel Xeon).", "r²SCAN response to a field in VASP, 3 runs (100 atoms): 1,118 to 7,448 s each on 16 vCPUs (AMD EPYC, Intel Xeon).", "r²SCAN+rVV10 force constants in VASP, 3 runs (100 atoms): 742 to 913 s each on 16 vCPUs (AMD EPYC).", "r²SCAN+rVV10 elastic constants in VASP, 6 runs (100 atoms): 621 to 3,725 s each on 16 vCPUs (AMD EPYC, Intel Xeon).", "HSE06 levels in VASP, 4 runs (100 atoms): 135 to 2,240 s each on 16 vCPUs (AMD EPYC, Intel Xeon).", "r²SCAN optical spectrum in VASP, 4 runs (100 atoms): 505 to 996 s each on 16 vCPUs (Intel Xeon).", "r²SCAN response to a field in VASP, with no result: 152 s on 16 vCPUs (AMD EPYC)."]}